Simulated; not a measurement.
{"formula": "Y2Cu2In", "space_group": "P4/mbm", "property": "shifts of the vibrations at Γ with pressure", "method": {"name": "harmonic modes at Γ, from force constants by perturbation theory in r²SCAN, in cells with 2% less and more volume, with the shape and atoms relaxed", "program": "The DFT code, with our own scripts for the modes and their slopes", "known_error": "In our only test on a metal, Sb, the slope was nearly twice the measured one, while in 14 insulators without moments, half of 62 measured slopes, all under 10 cm⁻¹ per GPa, were met within 0.4."}, "notes": ["A Grüneisen parameter is −d ln ν/d ln V, and a slope is that times the frequency over the bulk modulus, both at zero pressure and 0 K.", "In our tests, two codes' Grüneisen parameters differed by up to 0.15 for lines above 170 cm⁻¹, and mostly by up to 0.4 for those from 90 to 150, and none under 90 was compared. For a line near 90 cm⁻¹ that pressure softens fast, they were −5.9 and −4.4.", "In our tests on 20 non-magnetic metals in r²SCAN, 1.5 times the k-points along each axis changed the highest line's Grüneisen parameter by 3% or less in 18, and by 10 and 14% in the other two.", "The k-points can move a metal's low modes far: in our tests a denser mesh raised one by half in one metal, and made a large imaginary one real in another."], "caution": "Some of these results are doubtful; see the notes after them.", "structure": {"cell": {"a": 7.501, "c": 3.747}, "sites": [["Y", "4g", 0.174, 0.674, 0], ["Cu", "4h", 0.3808, 0.8808, 0.5], ["In", "2b", 0, 0, 0.5]], "relaxed_in": "r²SCAN", "starting_structure": "a calculated one from the Materials Project"}, "values": {"highest_mode_slope_cm-1_per_GPa": 4.0, "highest_mode_gruneisen_parameter": 1.58, "least_gruneisen_parameter_of_modes_from_50_cm-1": 0.8, "modes": [{"frequency_cm-1": 76, "symmetry": "Eu", "allowed_in": "infrared", "gruneisen_parameter": 1.9, "slope_cm-1_per_GPa": 1.9, "kinetic_energy_and_motion": "In 55%, Y 27%, Cu 18%"}, {"frequency_cm-1": 87, "symmetry": "B1g", "allowed_in": "Raman", "gruneisen_parameter": 1.9, "slope_cm-1_per_GPa": 2.1, "kinetic_energy_and_motion": "Y 59%, Cu 41%"}, {"frequency_cm-1": 87, "symmetry": "A1u", "allowed_in": "neither Raman nor infrared", "gruneisen_parameter": 1.6, "slope_cm-1_per_GPa": 1.8, "kinetic_energy_and_motion": "In 100%"}, {"frequency_cm-1": 90, "symmetry": "A2g", "allowed_in": "neither Raman nor infrared", "gruneisen_parameter": 1.3, "slope_cm-1_per_GPa": 1.5, "kinetic_energy_and_motion": "Y 52%, Cu 48%"}, {"frequency_cm-1": 99, "symmetry": "A2u", "allowed_in": "infrared", "gruneisen_parameter": 1.5, "slope_cm-1_per_GPa": 2.0, "kinetic_energy_and_motion": "In 71%, Cu 19%"}, {"frequency_cm-1": 100, "symmetry": "A1g", "allowed_in": "Raman", "gruneisen_parameter": 0.8, "slope_cm-1_per_GPa": 1.1, "kinetic_energy_and_motion": "Y 74%, Cu 26%"}, {"frequency_cm-1": 107, "symmetry": "Eg", "allowed_in": "Raman", "gruneisen_parameter": 1.6, "slope_cm-1_per_GPa": 2.3, "kinetic_energy_and_motion": "Y 73%, Cu 27%"}, {"frequency_cm-1": 107, "symmetry": "B1u", "allowed_in": "neither Raman nor infrared", "gruneisen_parameter": 1.5, "slope_cm-1_per_GPa": 2.1, "kinetic_energy_and_motion": "Y 85%, Cu 15%"}, {"frequency_cm-1": 111, "symmetry": "Eu", "allowed_in": "infrared", "gruneisen_parameter": 2.1, "slope_cm-1_per_GPa": 3.0, "kinetic_energy_and_motion": "In 83%"}, {"frequency_cm-1": 128, "symmetry": "Eu", "allowed_in": "infrared", "gruneisen_parameter": 1.7, "slope_cm-1_per_GPa": 2.8, "kinetic_energy_and_motion": "Cu 77%"}, {"frequency_cm-1": 135, "symmetry": "B1g", "allowed_in": "Raman", "gruneisen_parameter": 1.7, "slope_cm-1_per_GPa": 2.9, "kinetic_energy_and_motion": "Cu 59%, Y 41%"}, {"frequency_cm-1": 135, "symmetry": "B1u", "allowed_in": "neither Raman nor infrared", "gruneisen_parameter": 1.8, "slope_cm-1_per_GPa": 3.1, "kinetic_energy_and_motion": "Cu 85%, Y 15%"}, {"frequency_cm-1": 148, "symmetry": "Eg", "allowed_in": "Raman", "gruneisen_parameter": 1.9, "slope_cm-1_per_GPa": 3.6, "kinetic_energy_and_motion": "Cu 73%, Y 27%"}, {"frequency_cm-1": 150, "symmetry": "A2g", "allowed_in": "neither Raman nor infrared", "gruneisen_parameter": 1.9, "slope_cm-1_per_GPa": 3.8, "kinetic_energy_and_motion": "Cu 52%, Y 48%"}, {"frequency_cm-1": 150, "symmetry": "Eu", "allowed_in": "infrared", "gruneisen_parameter": 1.8, "slope_cm-1_per_GPa": 3.6, "kinetic_energy_and_motion": "Y 59%, Cu 21%, In 20%"}, {"frequency_cm-1": 151, "symmetry": "B2g", "allowed_in": "Raman", "gruneisen_parameter": 2.2, "slope_cm-1_per_GPa": 4.3, "kinetic_energy_and_motion": "Y 97%"}, {"frequency_cm-1": 166, "symmetry": "Eu", "allowed_in": "infrared", "gruneisen_parameter": 1.8, "slope_cm-1_per_GPa": 3.8, "kinetic_energy_and_motion": "Y 58%, Cu 41%"}, {"frequency_cm-1": 171, "symmetry": "A2u", "allowed_in": "infrared", "gruneisen_parameter": 2.04, "slope_cm-1_per_GPa": 4.5, "kinetic_energy_and_motion": "Cu 50%, Y 48%"}, {"frequency_cm-1": 182, "symmetry": "B2g", "allowed_in": "Raman", "gruneisen_parameter": 1.33, "slope_cm-1_per_GPa": 3.1, "kinetic_energy_and_motion": "Cu 97%"}, {"frequency_cm-1": 197, "symmetry": "A1g", "allowed_in": "Raman", "gruneisen_parameter": 1.58, "slope_cm-1_per_GPa": 4.0, "kinetic_energy_and_motion": "Cu 74%, Y 26%"}], "bulk_modulus_GPa": 77, "percent_change_of_axes_for_1_percent_of_volume": {"a": 0.29, "c": 0.43}}, "ground_state": {"method": "r²SCAN", "program": "dft", "energy_above_hull_meV_per_atom": 0, "magnetic_order": "none"}, "notes_on_the_results": {"notes": ["If it's really a metal, free electrons largely hide the infrared lines.", "A separate calculation of its harmonic spectrum, by frozen waves, found no imaginary mode at its own wavevectors."]}, "run_times": {"this_property": ["r²SCAN relaxation in a fixed cell, 7 runs (10 atoms, 400 k-points): from 8 s (1 step) to 17 s (3 steps) on 16 vCPUs (AMD EPYC), summing to 86 s.", "r²SCAN DFPT Γ-point phonons with their ground state, 3 runs (10 atoms, 400 k-points): 8.7 to 11 min each on 16 vCPUs, summing to 30 min.", "Together these used 8.5 vCPU-hours."]}}